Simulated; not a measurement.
{"formula": "Sc4NiPt2Zn", "space_group": "R-3m", "property": "relaxed structure and formation energy", "method": {"name": "r²SCAN", "program": "dft", "known_error": "On alloys and other crystals with few anions or none in our tests, it missed measured formation enthalpies by 0.05 eV per atom and volumes by 1.5% on average. Its competing phases and elements may have used any of our builds. Put on one zero, their energies agreed within 0.13 meV per atom in nine of ten, but about one magnetic run in fifty ended in another state."}, "notes": ["A learned potential took the relaxation's first steps, and DFT finished it. No distortion of lower symmetry was looked for, except any that an order of spins or orbitals brings, so the crystal may be unstable against one.", "The values with spin–orbit coupling rest on a further run, with no atom moved. All the others leave it out.", "The hull is built from a list of measured and predicted phases of these elements, in the same method. Most of those were relaxed by a learned potential and then loosely by DFT, which in a few left the potential's cell as it was.", "In our tests the cohesive energies of 22 transition metals missed by 0.4 eV per atom on average, and a compound carries its elements' errors in proportion.", "The states at the Fermi level are averaged over about 0.1 eV.", "A label such as Sc1 counts that element's sites, in the structure's order.", "The formation energy is relative to hcp Sc (ferromagnetic in r²SCAN, unlike the real metal; the moments lower that metal by about 40 meV per Sc atom), ferromagnetic fcc Ni, fcc Pt and hcp Zn.", "Our list of phases has no other structure of this formula, so none was compared."], "values": {"formation_energy_eV_per_atom": -0.895, "energy_above_hull_meV_per_atom": 11, "cohesive_energy_eV_per_atom": 5.09, "band_gap_eV": 0.0, "states_at_fermi_level_per_eV_per_atom": 0.66, "unenhanced_sommerfeld_coefficient_mJ_per_K2_per_mol_of_atoms": 1.56, "density_g_per_cm3": 8.31, "volume_Å3_per_atom": 17.34, "magnetic_order": "none", "formation_energy_with_spin_orbit_eV_per_atom": -0.89, "band_gap_with_spin_orbit_eV": 0.0, "states_at_fermi_level_with_spin_orbit_per_eV_per_atom": 0.64, "dimensions_of_bonding": 3, "is_polar": false, "nearest_neighbours_Å": {"Sc–Ni": 2.75, "Sc–Pt": 2.78, "Sc–Zn": 2.85}, "neighbours": {"Sc1": "1 Ni at 2.75 Å, 4 Pt (3 at 2.79 and 1 at 2.88 Å), 3 Zn at 2.85 Å and 6 Sc (3 at 3.26 and 3 at 3.35 Å)", "Sc2": "4 Pt (1 at 2.78 and 3 at 2.85 Å), 3 Ni at 2.80 Å, 1 Zn at 2.89 Å and 6 Sc (3 at 3.19 and 3 at 3.26 Å)", "Ni": "8 Sc (2 at 2.75 and 6 at 2.80 Å) and 6 Pt at 3.27 Å", "Pt": "8 Sc at 2.78 to 2.88 Å, 3 Zn at 3.25 Å and 3 Ni at 3.27 Å", "Zn": "8 Sc (6 at 2.85 and 2 at 2.89 Å) and 6 Pt at 3.25 Å"}, "lowest_mixture_of_other_formulas": [{"formula": "Sc3Pt2Zn", "space_group": "P-3m1", "share_of_atoms": 0.375, "formation_energy_eV_per_atom": -1.042, "structure_is_by_analogy": true}, {"formula": "Sc2Ni2Zn", "space_group": "Immm", "share_of_atoms": 0.312, "formation_energy_eV_per_atom": -0.493, "structure_is_from": "OQMD"}, {"formula": "Sc3Pt2", "space_group": "P-3m1", "share_of_atoms": 0.312, "formation_energy_eV_per_atom": -1.157, "structure_is_from": "OQMD"}], "energy_above_that_mixture_meV_per_atom": 11}, "structure": {"cell": {"a": 4.611, "c": 22.598}, "sites": [["Sc", "6c", 0, 0, 0.1216], ["Sc", "6c", 0, 0, 0.372], ["Ni", "3a", 0, 0, 0], ["Pt", "6c", 0, 0, 0.249], ["Zn", "3b", 0, 0, 0.5]], "relaxed_in": "r²SCAN", "before_relaxation": {"source": "a calculated one from the Alexandria database", "space_group": "R-3m", "cell": {"a": 4.639, "c": 22.766}, "sites": [["Sc", "6c", 0, 0, 0.1214], ["Sc", "6c", 0, 0, 0.3719], ["Ni", "3a", 0, 0, 0], ["Pt", "6c", 0, 0, 0.2487], ["Zn", "3b", 0, 0, 0.5]]}}, "notes_on_the_results": {"notes": ["Weak moments appear on a coarse mesh of k-points, but not on the finest."]}, "run_times": {"relaxation_and_ground_state": ["The learned potential PET-OMat, first guess at the structure, which DFT may not use (8 atoms): 12 s on 4 vCPUs (AMD EPYC).", "r²SCAN single point, 6 runs: from 9 s (8 atoms, 64 k-points, spin-polarised) to 36 s (16 atoms, 128 k-points, spin-polarised, light settings) on 4 vCPUs (AMD EPYC), summing to 1.7 min.", "r²SCAN single point, 4 runs (spin-polarised): from 20 s (16 atoms, 128 k-points, light settings) to 23 s (8 atoms, 864 k-points) on 16 vCPUs (AMD EPYC), summing to 88 s.", "r²SCAN relaxation, 2 runs (8 atoms, 256 k-points, spin-polarised, 4 steps): 11 to 14 s each on 16 vCPUs (AMD EPYC).", "r²SCAN single point with band energies (8 atoms, 392 k-points, bands at 154 k-points): 21 s on 4 vCPUs (AMD EPYC).", "r²SCAN single point with density of states (8 atoms, 196 k-points, 1,568-point k-mesh for the density of states): 12 s on 4 vCPUs (AMD EPYC).", "r²SCAN+SOC single point with density of states (8 atoms, 196 k-points, 1,568-point k-mesh for the density of states): 24 s on 16 vCPUs (AMD EPYC).", "Together these used 46 vCPU-minutes."]}}